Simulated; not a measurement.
{"formula": "Ba3SnCl8", "space_group": "I4/mmm", "property": "Mössbauer parameters", "of": {"nucleus": "119Sn"}, "method": {"name": "r²SCAN+rVV10", "program": "dft", "known_error": "In our tests its isomer shifts missed 27 measured ones by 0.12 mm/s on average, and its splittings were typically a quarter off, and too large for tin(II)."}, "notes": ["The parameters are for atoms at rest. Velocities are for the γ ray of 23.87 keV. The splitting has the sign of eQVzz, for the excited level's tabulated quadrupole moment Q of −132 mb (Stone, IAEA, INDC(NDS)-0833, 2021).", "The isomer shift is against CaSnO₃ or SnO₂, from the density at the nucleus by a straight line that is fitted to the measured shifts of 27 sites. How well it ranks similar crystals hasn't been tested.", "Spin–orbit coupling is left out, which can move the gradients at and beside Sn. In our tests it moved some heavy elements' by next to nothing, and Bi's in Bi₂Se₃ by over half.", "The remaining notes are on the crystal's structure and ground state.", "The gap of a halide in r²SCAN+rVV10 is typically 25 to 35% too narrow, by our tests.", "With spin–orbit coupling a gap in r²SCAN+rVV10 is usually too narrow, so it needn't be nearer the real one than the gap without."], "values": {"sites": {"Sn": {"isomer_shift_mm_per_s": 4.38, "quadrupole_splitting_mm_per_s": 0.0, "Vzz_1e21_V_per_m2": 0.021, "asymmetry": 0, "Vzz_axis": "along c"}}}, "structure": {"cell": {"a": 7.185, "c": 14.352}, "sites": [["Ba", "2a", 0, 0, 0], ["Ba", "4d", 0, 0.5, 0.25], ["Sn", "2b", 0, 0, 0.5], ["Cl", "16m", 0.2426, 0.2426, 0.3784]], "relaxed_in": "r²SCAN+rVV10", "starting_structure": "a calculated one, made by putting other elements into a structure from the Materials Project or the Crystallography Open Database and relaxing it with the learned potential PET-OMat"}, "ground_state": {"method": "r²SCAN+rVV10", "program": "dft", "energy_above_hull_meV_per_atom": 38, "magnetic_order": "none"}, "notes_on_the_results": {"notes": ["By Löwdin's projections, Sn's valence shell holds 1.96 s and 1.19 p electrons, of which the p orbital along the axis of Vzz holds 0.40 electrons, and the two across it 0.40 each on average. These counts move charge from anions to cations, so they compare only between sites with like neighbours, and to about 0.03 electron. In our tests an imbalance of under 0.2 electron followed the gradient poorly. In a few test crystals an s electron was worth about +3.6 mm/s of shift, and a p electron −0.4."]}, "run_times": {"this_property": ["r²SCAN+rVV10 single point with electric field gradients (12 atoms, 147 k-points): 18 s on 4 vCPUs (Intel Xeon).", "r²SCAN+rVV10 single point (12 atoms, 147 k-points): 20 s on 4 vCPUs (Intel Xeon).", "Together these used 2.5 vCPU-minutes."]}}